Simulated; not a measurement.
{"material": "amorphous SiO₂/largely crystalline HfO₂ with an oxide layer of 50% B and 50% V", "family": "dipole layers between amorphous silica and largely crystalline hafnia", "design": {"dopant": "B", "codopant": "V", "share": 50}, "added_cations_1e14_per_cm2": {"B": 3.63, "V": 3.63}, "method": "Learned potentials made this structure. NEP89 quenched the two films, and PET-MAD relaxed them, and then, with every mass set to 25 u, melted the middle of the stack at 5000 K, held it at 3200 K for 4.5 ps, cooled it to 1400 K in 9 ps and then to 100 K, and relaxed it. r²SCAN at 500 eV (PAW, Γ point, dipole correction) then relaxed it for up to 12 steps, towards 0.12 eV/Å. Atoms tagged 0 stayed where the potentials put them, and those tagged 2 moved as one body. The undoped stacks' and crystalline oxides' values were calculated beforehand in the DFT code, with the same PAW files. A threshold shift is the vacuum step of a blank, which is the same stack with a layer of HfO₂, less this stack's.", "check_against_measurements": "This method missed its check: for six elements, differences between mean shifts were 0.32 V off, where 0.25 was allowed and predicting no change gives 0.44. That supports a large change's direction, and not its size. The other quantities are unchecked. No measured shift was compared for B. No measured shift was compared for V.", "limits": "There is no silicon channel, gate metal or fixed charge, and the layer was put at the interface by hand. The potentials have no explicit long-range electrostatics. PET-MAD's energies favour large dipoles more than r²SCAN's do, so it probably exaggerates differences between layers. The slab's free faces can set its gap. The melt's height is fixed by an assumed volume for each oxide, which the added thickness mostly repeats.", "note": "This is one small glass. Its step scatters from glass to glass by 0.6 to 1.2 V, depending on the layer, so only the mean of many is a prediction. A state's shares are as the DFT code divides it among the atoms, and another division would give other shares.", "zero_of_the_shifts": "The blank only adds HfO₂ to HfO₂, which should shift nothing, yet its vacuum step lies 0.26 ± 0.05 V from that of the stack with no layer, for an unknown cause. So the zero of these shifts is unsure by about that much, and those from the blank were mostly more negative than the measured ones. This layer's mean shift is negative from the blank and positive from the stack with no layer, so the calculation doesn't show which way it moves a threshold.", "threshold_shift_of_all_cells_V": {"mean": -0.164, "standard_error": 0.074, "cells": 119, "mean_from_the_stack_with_no_layer": 0.111}, "r2SCAN": {"vacuum_step_hafnia_less_silica_eV": -1.565, "slab_gap_eV": 2.368, "highest_filled_state_shares": {"O": 0.93, "Si": 0.0, "Hf": 0.04, "B": 0.02, "V": 0.0}, "lowest_empty_state_shares": {"O": 0.28, "Si": 0.0, "Hf": 0.05, "B": 0.0, "V": 0.68}, "threshold_shift_V": -0.26, "largest_force_left_eV_per_angstrom": 0.077, "dopants": {"B": {"effective_coordination_number": 3.21, "oxygen_bond_angstrom": 1.392, "share_of_its_oxygens_on_Si": 0.0, "share_of_its_oxygens_on_Hf": 0.92}, "V": {"effective_coordination_number": 3.83, "oxygen_bond_angstrom": 1.72, "share_of_its_oxygens_on_Si": 0.2, "share_of_its_oxygens_on_Hf": 0.6}}, "Si_O_Si_bridges": 46, "oxygens_on_one_Si": 4, "O_O_bonds": 0}, "structure_from_the_learned_potentials": {"cell_angstrom": [10.5, 10.5, 29.0], "elements": "O Si O O O O O O Si Si O O O Si O O O Si O O Si O O O Si Si O Si Si Si Si O O O O O O Si Si O Si O Si O O O O O Si Si O O O Si O O O Si O O Si O Si O O Si Si O O O O O Hf O O O Hf O O O O O O O O O Hf O Hf O O O O O O O Hf O O O O O Hf O Hf O O O Hf O Hf Hf Hf O O O Hf O Hf Hf O O O Hf Hf O Hf O Hf O O Hf O O O Hf O Hf Hf Hf O Hf O O O B V O V O O B O V O O O O B O O O O O B O V O", "tags": "110000110001111101010001101100011000100010010101110001001001010101101000212111222211222212122122111221111212222212121111211221222122111112122111111111111111111111111111", "positions_angstrom": [[0.748, 4.568, 11.487], [0.754, 1.202, 9.106], [7.84, 9.416, 5.494], [8.157, 5.403, 7.283], [1.144, 0.239, 5.741], [3.814, 4.537, 5.481], [6.656, 6.945, 11.838], [6.751, 0.878, 9.535], [5.002, 1.686, 6.016], [2.759, 5.348, 6.444], [5.724, 2.92, 5.27], [5.885, 9.435, 12.193], [4.688, 9.686, 9.867], [4.447, 9.216, 11.409], [9.98, 8.487, 9.98], [7.143, 8.809, 9.992], [7.448, 3.324, 8.792], [9.685, 4.928, 11.246], [1.737, 1.59, 7.863], [3.327, 10.201, 12.003], [8.158, 5.497, 5.656], [0.932, 2.723, 5.543], [3.029, 6.828, 5.862], [9.267, 4.887, 9.69], [9.82, 7.998, 11.507], [9.995, 9.21, 8.546], [0.71, 8.19, 12.309], [1.645, 3.374, 10.905], [6.322, 9.556, 6.06], [4.019, 7.942, 6.478], [8.679, 4.283, 8.334], [5.214, 5.503, 9.804], [7.245, 6.041, 17.101], [1.177, 5.092, 6.343], [6.14, 9.698, 7.678], [0.122, 8.522, 5.498], [2.172, 2.214, 11.922], [4.744, 5.787, 8.34], [5.435, 4.437, 5.725], [9.903, 0.354, 8.596], [7.086, 8.493, 11.602], [5.652, 0.36, 5.4], [0.051, 3.935, 6.121], [8.851, 3.921, 12.233], [9.838, 3.474, 7.515], [5.275, 2.906, 10.125], [8.956, 8.503, 7.534], [1.433, 0.281, 10.29], [2.007, 0.607, 11.788], [6.22, 2.286, 8.947], [4.578, 7.365, 7.915], [5.369, 8.294, 5.646], [9.338, 4.465, 5.167], [5.144, 6.532, 12.303], [8.583, 6.984, 5.256], [2.973, 9.179, 6.387], [0.612, 2.638, 9.862], [1.333, 9.26, 6.345], [5.412, 1.902, 7.562], [2.998, 4.058, 10.377], [9.041, 8.372, 5.912], [4.14, 7.613, 11.516], [1.845, 1.586, 6.243], [0.15, 8.95, 14.91], [5.596, 4.886, 7.287], [4.568, 4.252, 10.656], [6.183, 9.886, 9.256], [3.397, 1.702, 5.834], [1.074, 0.22, 13.073], [3.217, 5.222, 8.027], [0.969, 8.95, 7.901], [6.674, 5.241, 5.026], [6.463, 7.755, 23.547], [8.881, 7.818, 18.413], [10.419, 6.016, 23.921], [4.016, 6.122, 20.293], [3.774, 6.16, 15.289], [4.262, 2.406, 20.356], [2.361, 9.512, 23.968], [5.166, 9.504, 23.917], [2.68, 4.257, 22.144], [10.46, 4.268, 21.958], [6.712, 6.351, 19.689], [0.967, 2.647, 19.157], [2.362, 6.007, 23.962], [7.936, 0.758, 22.156], [6.462, 0.755, 23.544], [7.608, 9.509, 23.974], [10.22, 4.281, 19.791], [10.467, 0.759, 21.961], [6.594, 9.529, 19.733], [10.412, 2.52, 23.911], [2.686, 0.757, 22.153], [1.303, 4.068, 16.223], [5.217, 7.749, 21.959], [7.938, 7.762, 22.163], [5.402, 7.923, 19.929], [2.416, 6.583, 16.673], [2.796, 8.501, 14.31], [5.209, 4.254, 21.951], [2.356, 2.511, 23.963], [4.408, 8.17, 15.914], [4.947, 0.546, 19.562], [9.652, 9.566, 20.348], [4.808, 0.923, 16.569], [10.468, 7.773, 21.968], [6.371, 0.875, 18.009], [7.932, 4.263, 22.151], [3.8, 6.006, 22.434], [7.603, 2.509, 23.962], [9.05, 6.012, 22.447], [1.212, 4.261, 23.541], [2.667, 6.552, 18.548], [5.215, 0.751, 21.956], [4.021, 9.448, 20.352], [5.165, 6.0, 23.913], [7.718, 9.822, 17.942], [8.514, 10.488, 16.062], [10.433, 7.746, 19.855], [7.266, 3.965, 16.857], [5.161, 2.507, 23.91], [7.97, 4.315, 14.885], [4.129, 10.368, 15.044], [1.218, 7.762, 23.551], [1.213, 0.761, 23.545], [0.808, 1.372, 16.598], [3.802, 9.508, 22.439], [7.608, 6.005, 23.972], [9.046, 2.512, 22.437], [4.589, 7.426, 18.151], [10.418, 9.52, 23.932], [3.796, 2.508, 22.433], [3.232, 4.368, 18.416], [3.64, 1.465, 18.119], [6.438, 8.622, 17.106], [4.758, 4.222, 19.714], [9.186, 2.479, 20.342], [6.458, 4.256, 23.539], [10.357, 0.995, 19.827], [9.054, 9.512, 22.451], [2.686, 7.76, 22.156], [2.174, 2.794, 17.446], [9.474, 0.48, 18.202], [9.215, 6.058, 20.367], [8.827, 4.67, 18.341], [4.846, 3.357, 15.788], [9.593, 1.293, 16.296], [1.627, 8.206, 19.087], [1.192, 9.084, 13.741], [5.053, 4.687, 15.889], [8.742, 2.599, 16.934], [5.007, 8.52, 17.218], [8.565, 8.794, 12.175], [7.999, 6.28, 18.566], [4.845, 4.912, 12.104], [6.162, 3.776, 18.489], [0.993, 5.728, 19.393], [9.532, 2.118, 14.52], [1.319, 4.607, 14.985], [3.678, 2.653, 15.873], [0.096, 4.658, 14.295], [4.969, 6.768, 13.851], [5.991, 2.56, 15.858], [2.406, 5.094, 14.352], [3.8, 9.073, 15.077], [9.46, 6.449, 11.661], [9.214, 3.689, 13.974], [4.443, 9.744, 17.726]]}, "structure_after_r2SCAN": {"cell_angstrom": [10.5, 10.5, 29.0], "elements": "O Si O O O O O O Si Si O O O Si O O O Si O O Si O O O Si Si O Si Si Si Si O O O O O O Si Si O Si O Si O O O O O Si Si O O O Si O O O Si O O Si O Si O O Si Si O O O O O Hf O O O Hf O O O O O O O O O Hf O Hf O O O O O O O Hf O O O O O Hf O Hf O O O Hf O Hf Hf Hf O O O Hf O Hf Hf O O O Hf Hf O Hf O Hf O O Hf O O O Hf O Hf Hf Hf O Hf O O O B V O V O O B O V O O O O B O O O O O B O V O", "tags": "110000110001111101010001101100011000100010010101110001001001010101101000212111222211222212122122111221111212222212121111211221222122111112122111111111111111111111111111", "positions_angstrom": [[0.595, 4.476, 11.601], [0.742, 1.22, 9.097], [7.84, 9.416, 5.494], [8.157, 5.403, 7.283], [1.144, 0.239, 5.741], [3.814, 4.537, 5.481], [6.506, 7.005, 12.043], [6.673, 0.891, 9.57], [5.002, 1.686, 6.016], [2.759, 5.348, 6.444], [5.724, 2.92, 5.27], [5.773, 9.502, 12.186], [4.588, 9.745, 9.853], [4.347, 9.263, 11.393], [9.94, 8.523, 9.994], [6.998, 8.773, 10.024], [7.448, 3.324, 8.792], [9.565, 4.939, 11.313], [1.737, 1.59, 7.863], [3.228, 10.213, 12.052], [8.158, 5.497, 5.656], [0.932, 2.723, 5.543], [3.029, 6.828, 5.862], [9.227, 4.854, 9.731], [9.726, 8.044, 11.515], [9.995, 9.21, 8.546], [0.572, 8.3, 12.386], [1.586, 3.411, 10.921], [6.322, 9.556, 6.06], [4.019, 7.942, 6.478], [8.679, 4.283, 8.334], [5.186, 5.543, 9.821], [6.824, 6.561, 17.314], [1.177, 5.092, 6.343], [6.14, 9.698, 7.678], [0.122, 8.522, 5.498], [2.2, 2.249, 11.885], [4.744, 5.787, 8.34], [5.435, 4.437, 5.725], [9.903, 0.354, 8.596], [6.96, 8.514, 11.649], [5.652, 0.36, 5.4], [0.051, 3.935, 6.121], [8.615, 4.106, 12.36], [9.838, 3.474, 7.515], [5.207, 2.978, 10.105], [8.956, 8.503, 7.534], [1.407, 0.299, 10.283], [1.954, 0.66, 11.775], [6.186, 2.315, 8.962], [4.578, 7.365, 7.915], [5.369, 8.294, 5.646], [9.338, 4.465, 5.167], [4.956, 6.604, 12.414], [8.583, 6.984, 5.256], [2.973, 9.179, 6.387], [0.603, 2.66, 9.845], [1.333, 9.26, 6.345], [5.412, 1.902, 7.562], [2.913, 4.176, 10.424], [9.041, 8.372, 5.912], [4.038, 7.663, 11.502], [1.845, 1.586, 6.243], [-0.233, 9.259, 14.827], [5.596, 4.886, 7.287], [4.502, 4.324, 10.681], [6.104, 9.899, 9.261], [3.397, 1.702, 5.834], [0.924, 0.371, 13.018], [3.217, 5.222, 8.027], [0.969, 8.95, 7.901], [6.674, 5.241, 5.026], [6.026, 8.295, 23.875], [8.441, 8.338, 18.713], [9.983, 6.556, 24.248], [3.569, 6.66, 20.604], [3.31, 6.694, 15.447], [3.845, 2.941, 20.656], [1.925, 10.052, 24.295], [4.73, 10.044, 24.244], [2.243, 4.797, 22.471], [10.024, 4.808, 22.285], [6.255, 6.879, 19.934], [0.495, 3.199, 19.478], [1.925, 6.547, 24.289], [7.499, 1.298, 22.484], [6.025, 1.295, 23.871], [7.171, 10.049, 24.301], [9.736, 4.834, 20.116], [10.03, 1.299, 22.288], [6.118, 10.072, 20.072], [9.975, 3.06, 24.239], [2.249, 1.297, 22.48], [0.783, 4.58, 16.526], [4.78, 8.289, 22.286], [7.502, 8.302, 22.49], [4.934, 8.442, 20.242], [2.028, 7.075, 16.935], [2.502, 8.792, 14.55], [4.772, 4.794, 22.279], [1.919, 3.051, 24.29], [4.114, 8.621, 16.145], [4.46, 1.072, 19.849], [9.195, 10.097, 20.655], [4.283, 1.418, 16.844], [10.032, 8.313, 22.295], [5.858, 1.377, 18.276], [7.496, 4.803, 22.478], [3.363, 6.546, 22.762], [7.166, 3.049, 24.29], [8.614, 6.552, 22.774], [0.775, 4.801, 23.868], [2.208, 7.064, 18.816], [4.778, 1.291, 22.284], [3.559, 9.981, 20.662], [4.728, 6.54, 24.24], [7.256, 10.355, 18.321], [8.179, 10.915, 16.419], [9.979, 8.275, 20.173], [6.766, 4.492, 17.064], [4.724, 3.047, 24.237], [7.479, 4.664, 15.008], [3.627, 10.813, 15.307], [0.781, 8.302, 23.878], [0.776, 1.301, 23.873], [0.323, 1.864, 16.98], [3.365, 10.048, 22.767], [7.171, 6.545, 24.299], [8.609, 3.052, 22.765], [4.126, 7.947, 18.457], [9.981, 10.06, 24.259], [3.36, 3.048, 22.76], [2.774, 4.878, 18.738], [3.13, 1.955, 18.42], [6.018, 9.122, 17.486], [4.324, 4.759, 20.009], [8.735, 3.032, 20.683], [6.021, 4.796, 23.867], [9.9, 1.553, 20.15], [8.618, 10.052, 22.779], [2.25, 8.3, 22.483], [1.692, 3.345, 17.771], [8.904, 1.12, 18.587], [8.75, 6.601, 20.688], [8.349, 5.201, 18.642], [4.318, 3.872, 16.089], [9.133, 1.802, 16.604], [1.161, 8.713, 19.367], [0.93, 9.29, 13.781], [4.521, 5.203, 16.174], [8.211, 3.116, 17.156], [4.588, 9.01, 17.507], [8.457, 8.826, 12.166], [7.545, 6.804, 18.805], [4.735, 4.984, 12.143], [5.683, 4.329, 18.721], [0.537, 6.242, 19.696], [9.134, 2.531, 14.81], [0.81, 5.085, 15.27], [3.152, 3.16, 16.183], [-0.392, 5.069, 14.536], [4.577, 6.882, 13.922], [5.462, 3.073, 16.144], [1.893, 5.595, 14.643], [3.431, 9.494, 15.327], [9.417, 6.492, 11.646], [8.776, 4.056, 14.157], [3.967, 10.23, 17.956]]}, "run_times": ["melt and quench of 2 cells with the learned potential PET-MAD, 64 runs (168 atoms): 3,073 to 8,856 s each on 4 vCPUs (AMD EPYC, Intel Xeon).", "r²SCAN relaxation, 128 runs (168 atoms): 133 to 904 s each on 16 vCPUs (AMD EPYC, Intel Xeon).", "HSE06 single point, 4 runs (168 atoms): 426 to 1,150 s each on 16 vCPUs (AMD EPYC, Intel Xeon)."]}